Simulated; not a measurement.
{"formula": "Al4(P2S6)3", "space_group": "C2", "property": "lattice thermal conductivity", "of": {"temperature_K": 300}, "method": {"name": "the phonons' Boltzmann equation with three-phonon, four-phonon and isotope scattering, and wave-like tunnelling between branches, on forces from r²SCAN+rVV10", "program": "The DFT code, phono3py 4.13 and FourPhonon 1.3, with our own scripts for the force constants", "known_error": "In our test of r²SCAN+rVV10 near 300 K on 14 crystals of layers or chains, and none of molecules, it was typically a factor of 1.4 from the measured value, and mostly too high."}, "notes": ["The crystal is taken as perfectly ordered, and any mixing of its elements on one kind of site, as in a solid solution, would usually lower the conductivity, and greatly if their masses differ widely.", "The conductivity is a mean over directions, for the perfect lattice as it is at 0 K, whether or not that survives to this temperature.", "The force constants were fitted to the forces in 142 randomly displaced supercells, with Born charges found by perturbation theory with r²SCAN.", "Across weak bonds the value is the least sure: in three layered crystals, other random supercells moved it by 11 to 24%, and the ratio of the best direction to the worst by up to 37%.", "The strongest bonds set the cubic forces' share, which says little of a loosely held atom.", "The carriers' medians are weighted by the heat that each mode carries, and that of the free path needn't be the product of the other two. These medians follow whichever modes still carry the heat, so more scattering can raise them.", "The carriers' speed along a direction is only its part that way, and the figures that name no direction are of the mean.", "Branches are counted from the lowest at each wavevector.", "The phonons' mesh has 210 wavevectors, and a listed mode's share of the heat is that of all its equivalent wavevectors together. The modes nearest Γ also stand for the longer waves that the mesh misses, so their shares, and those of the lowest frequencies, depend on the mesh.", "Tunnelling between branches is in the conductivity, and is left out of the shares of the heat and of the medians.", "An element's sites are numbered in the order in which the structure lists them.", "Wavevectors q are in the reciprocal axes of the conventional cell.", "The remaining notes are on the crystal's structure and ground state.", "The gap in r²SCAN+rVV10 is typically 20 to 30% too narrow, by our tests."], "values": {"conductivity_W_per_m_K": 5.9, "conductivity_by_axis_W_per_m_K": {"a": 7.9, "b": 7.9, "c": 2.5}, "principal_conductivities_W_per_m_K": [2.0, 7.9, 7.9], "isotopically_pure_conductivity_W_per_m_K": 6.0, "conductivity_in_100_nm_grains_W_per_m_K": 3.3, "conductivity_by_axis_within_one_100_nm_grain_W_per_m_K": {"a": 4.4, "b": 4.6, "c": 1.4}, "frequency_below_which_heat_is_carried_in_100_nm_grains_cm-1": {"50%": 59, "90%": 96}, "percent_of_heat_by_the_lowest_three_branches_in_100_nm_grains": 70, "lattice_thermal_diffusivity_mm2_per_s": 3.5, "isochoric_heat_capacity_MJ_per_m3_K": 1.68, "heat_carriers": {"median_free_path_nm": 81, "median_speed_km_per_s": 3.7, "median_lifetime_ps": 19, "percent_of_heat_capacity_that_carries_half_the_heat": 0.68}, "heat_carriers_along_the_best_direction": {"median_speed_km_per_s": 3.7, "median_lifetime_ps": 17, "percent_of_heat_capacity_that_carries_half_the_heat": 0.42}, "heat_carriers_along_the_worst_direction": {"median_speed_km_per_s": 2.2, "median_lifetime_ps": 32, "percent_of_heat_capacity_that_carries_half_the_heat": 0.14}, "frequency_below_which_heat_is_carried_cm-1": {"50%": 50, "90%": 92}, "percent_of_heat_by_frequency_cm-1": {"0 to 40": 26, "40 to 60": 37, "60 to 80": 19, "80 to 100": 14, "100 to 120": 1, "over 120": 4}, "percent_of_heat_by_branch": {"1": 22, "2": 26, "3": 32, "4": 2, "5": 6, "6": 7, "7 to 84": 5}, "modes_that_carry_the_most_heat": [{"branch": 3, "at": "q = (0, 1/5, 1/7)", "equivalent_wavevectors": 4, "frequency_cm-1": 47, "speed_km_per_s": 6.3, "lifetime_ps": 27, "percent_of_heat": 4.2}, {"branch": 3, "at": "q = (1/3, 0, 0)", "equivalent_wavevectors": 2, "frequency_cm-1": 44, "speed_km_per_s": 6.7, "lifetime_ps": 32, "percent_of_heat": 3.0}, {"branch": 3, "at": "q = (0, 1/5, 0)", "equivalent_wavevectors": 2, "frequency_cm-1": 45, "speed_km_per_s": 6.6, "lifetime_ps": 28, "percent_of_heat": 2.7}, {"branch": 3, "at": "q = (1/3, 0, −1/7)", "equivalent_wavevectors": 2, "frequency_cm-1": 45, "speed_km_per_s": 6.5, "lifetime_ps": 27, "percent_of_heat": 2.6}, {"branch": 3, "at": "q = (1/3, 1/5, −1/7)", "equivalent_wavevectors": 4, "frequency_cm-1": 63, "speed_km_per_s": 6.2, "lifetime_ps": 17, "percent_of_heat": 2.5}, {"branch": 3, "at": "q = (1/3, 1/5, 0)", "equivalent_wavevectors": 4, "frequency_cm-1": 62, "speed_km_per_s": 6.2, "lifetime_ps": 15, "percent_of_heat": 2.2}, {"branch": 2, "at": "q = (0, 1/5, 1/7)", "equivalent_wavevectors": 4, "frequency_cm-1": 31, "speed_km_per_s": 3.9, "lifetime_ps": 32, "percent_of_heat": 1.9}, {"branch": 3, "at": "q = (1/3, 0, 1/7)", "equivalent_wavevectors": 2, "frequency_cm-1": 48, "speed_km_per_s": 6.1, "lifetime_ps": 29, "percent_of_heat": 1.9}], "heat_capacity_weighted_anharmonic_linewidth_percent_of_frequency": 1.4, "cubic_forces_at_classical_thermal_displacements_percent_of_harmonic": 14, "four_phonon_percent_of_heat_carrying_phonons_scattering": 4, "tunnelling_percent_of_conductivity": 4}, "structure": {"cell": {"a": 17.579, "b": 10.152, "c": 6.72, "beta": 106.93}, "sites": [["Al", "2a", 0, 0, 0], ["Al", "2a", 0, 0.3489, 0], ["Al", "4c", 0.1741, 0.5222, 0.0011], ["P", "4c", 0.015, 0.6827, 0.1686], ["P", "4c", 0.1462, 0.1757, 0.8327], ["P", "4c", 0.1881, 0.1874, 0.1693], ["S", "4c", 0.08, 0.8466, 0.2535], ["S", "4c", 0.0773, 0.0158, 0.7556], ["S", "4c", 0.0784, 0.1773, 0.2327], ["S", "4c", 0.0853, 0.5127, 0.2326], ["S", "4c", 0.087, 0.6712, 0.7557], ["S", "4c", 0.0859, 0.3555, 0.7675], ["S", "4c", 0.246, 0.3584, 0.2469], ["S", "4c", 0.2467, 0.1782, 0.7478], ["S", "4c", 0.2485, 0.5214, 0.7483]], "relaxed_in": "r²SCAN+rVV10", "starting_structure": "a calculated one from the Materials Project"}, "ground_state": {"method": "r²SCAN+rVV10", "program": "dft", "energy_above_hull_meV_per_atom": 0, "magnetic_order": "none"}, "notes_on_the_results": {"notes": ["The direction of the lowest principal value lies along the normal to a and b.", "The conductivity would be 4% higher without four-phonon scattering, and 1% lower in the relaxation-time approximation.", "Our own correction for the longest sound waves, which phono3py's mesh samples poorly, gives 15% of the conductivity.", "The grains' walls are taken to scatter every phonon. The conductivity in grains includes 0.26 W/(m K) of tunnelling, which was calculated again with the walls' scattering added to the modes' widths. The values by axis within one grain include tunnelling.", "Tunnelling isn't calculated again for the mean values without four-phonon scattering and with one isotope of each element, but is held at 0.26 W/(m K).", "By the fitted force constants, the lowest optical mode at Γ is 86 cm⁻¹, with 75% of its kinetic energy on S (27% on S1 and 15% on S7) and 20% on P (13% on P1); and the lowest mode of the waves that double the cell, at q = (0, 0, 1/2), is 26 cm⁻¹, moving the atoms mostly along b, with 65% of its kinetic energy on S, 22% on P and 13% on Al. Under 40 cm⁻¹ the fit can be off by tens of cm⁻¹, and can hide a weak instability. A mode can be low because its atoms are heavy, so these shares needn't show which atom is held most loosely.", "A separate calculation of its harmonic spectrum, by frozen waves, found no imaginary mode at its own wavevectors."]}, "run_times": {"this_property": ["Drawing of randomly displaced supercells: 4 s on 4 vCPUs (AMD EPYC).", "r²SCAN+rVV10 single point, 146 runs: from 8 s (84 atoms, 4 k-points) to 55 s (140 atoms, 2×2×2 k-mesh) on 16 vCPUs (AMD EPYC), summing to 49 min.", "r²SCAN DFPT permittivity and Born charges with their ground state (28 atoms, 32 k-points, further k-points of its own for the field's response): 67 s on 16 vCPUs (AMD EPYC).", "phono3py and FourPhonon, phonon Boltzmann transport with three-phonon scattering and randomly sampled four-phonon processes, after a fit of force constants to given forces (28 atoms, 210 three-phonon q-points): 33 min on 32 vCPUs (AMD EPYC).", "Together these used 31 vCPU-hours."]}}